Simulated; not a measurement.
{"fragment": "BHOC(CH3)(CHC(CH3)(O))", "formula": "BC5H8O2", "face": "Co(0001)", "about": "Part of a network of reactions for the thermal atomic layer deposition of Co on itself. The slab was cut from the crystal at rev-vdW-DF2's lattice (a = 2.478, c = 4.003 Å), and is 6.0 Å thick, with its lowest 50% of atoms held. It's a magnet in rev-vdW-DF2, with up to 1.7 μB on an atom, and the learned potentials that proposed its structures take no spin. In rev-vdW-DF2's tests of this slab with Cl, CO and an adatom, a finer k-mesh than the energies' moved an energy of adsorption by up to 0.02 eV (1.2%), a wider cell (where the site was the same) by 0.01 eV (0.7%), and more held layers by 0.02 eV (0.9%), where the percentages are of those energies' mean size. r²SCAN+rVV10 makes the clean slab a stronger magnet than rev-vdW-DF2 does (1.80 μB an atom against 1.67), and can stand apart on it: counted from CH₄ and H₂, it puts a C atom 0.67 eV higher, against at most 0.13 on the pure metals without spin.", "method": "Plane-wave PAW DFT. rev-vdW-DF2 made the structures and vibrations, from starts that learned potentials proposed, and r²SCAN+rVV10, optB88-vdW and RPBE are single points on those structures. optB88-vdW is close kin to rev-vdW-DF2, so their agreement shows little, and RPBE has no dispersion, so it binds large fragments too weakly. A star marks what is adsorbed. Each fragment is alone in its cell on a clean face, where a film that grows is crowded and rough. Energies are electronic, with no zero-point energy unless they say so. The slab is Co64, with its lowest 32 atoms held, in a cell of 0.85 nm² by 22.5 Å, with a dipole correction. Its k-mesh is 2×2 shifted for structures and 3×3 shifted for energies, which are extrapolated from a Gaussian smearing of 0.2 eV. Each energy had a search for lower electronic states. rev-vdW-DF2's also tested for a magnet, and the other methods have spin only where it found one. Free molecules and solids were relaxed in rev-vdW-DF2 too, in cells and meshes of their own, and each method has one cutoff for them and the slab. Atoms count as bonded within 1.22 times the sum of their covalent radii plus 0.1 Å, and hollows of different stacking aren't told apart. Wavenumbers are with the slab held still, so by the reduced mass the stretch of a bond to one of its atoms is too low, by up to about half where that atom is much the lighter.", "search": "The learned potential PET-MAD relaxed 112 starts, which were made by docking it at random sites. It then tried 96 changes to the lowest. Another learned potential relaxed 144 more starts. DFT relaxed 5 of the proposed structures.", "known_errors": ["Against 9 binding energies of H, O and small molecules on Ru, Rh and Ir, derived from measurements, the mean absolute error was 0.33 eV (29% of the mean size) in rev-vdW-DF2, 0.49 (43%) in r²SCAN+rVV10, 0.33 (29%) in optB88-vdW and 0.29 (25%) in RPBE. In rev-vdW-DF2, all of them were too strong. RPBE's error is mostly that of NH₃ and two alkanes, which it binds too weakly or not at all. In rev-vdW-DF2, 7 differences between them of over 0.2 eV (0.61 on average) were 25% off, and 100% had the right sign. So rev-vdW-DF2 missed our pass mark (0.2 eV and 25%, with differences under 50% off and 85% right in sign). Trends between faces are barely tested. No measured case had a halogen, a precursor or a large ligand, or was on Mo or a compound.", "A random 75 early fragments were searched again, about three times as hard and from another seed. In rev-vdW-DF2 that found a state over 0.1 eV lower (3% of a mean formation energy) in 6 of them, by at most 0.8 eV. The larger ones among them had had about 50 to 65 starts on PET-MAD, where later ones have 112."], "first_starts_that_became_something_else_on_PET-MAD": {"cyclo[BC(CH3)(CHC(CH3)(O))O]* + H*": 40, "BOC(CH3)(CHC(CH3)(O))* + H*": 3, "[CH3][C]([O])[C]1[BH]2[O][C]21[CH3]* + H*": 2, "cyclo[BHOC(CH3)CHC(CH3)O]*": 2}, "formation_energy_eV": {"reaction": "BH3(g) + 2 H2O(g) + 5 CH4(g) → BHOC(CH3)(CHC(CH3)(O))* + 9.5 H2(g)", "rev-vdW-DF2": 2.21, "r²SCAN+rVV10": 2.84, "optB88-vdW": 2.26, "RPBE": 5.36, "range": "3.15 eV, 99% of their mean size (0.63 eV without RPBE)", "signs": "agree"}, "in_rev-vdW-DF2": {"bonded": "B to 3 Co; H to 1 Co; C to 1 Co (×2); C to 2 Co; O to 2 Co", "bonds_to_the_slab_Å": {"B1–Co(s)": [1.98, 2.06, 2.1], "H2–Co(s)": [1.69], "C4–Co(s)": [2.02], "C9–Co(s)": [2.19, 2.28], "C11–Co(s)": [2.02], "O16–Co(s)": [1.99, 2.08]}, "own_bonds_Å": {"B1–H2": 1.32, "B1–O3": 1.37, "O3–C4": 1.43, "C4–C5": 1.51, "C4–C9": 1.46, "C9–C11": 1.46, "C11–C12": 1.51, "C11–O16": 1.36}, "bader_charge_e": -0.84, "bader_charges_e": {"B1": 1.07, "O3": -1.28, "C4": 0.35, "C5": 0.04, "C9": -0.16, "C11": 0.47, "C12": 0.03, "O16": -1.04}, "work_function_eV": {"clean": 5.21, "with_it": 4.34}, "d_band_centre_of_the_bonded_atoms_when_clean_eV": -1.39, "moment_of_the_cell_μB": {"clean": 106.89, "with_it": 104.41}, "largest_move_of_a_slab_atom_Å": 0.19, "wavenumbers_cm-1": "96 113 132 162 181 213 224 238 245 264 296 320 351 403 429 454 489 526 544 616 725 815 875 924 977 992 999 1047 1142 1157 1182 1214 1263 1343 1347 1349 1404 1406 1421 1425 1800 2906 2906 2964 2973 3002 3015 3020", "poses_and_their_eV_above_it_on_the_structures_mesh": [["B to 3 Co; H to 1 Co; C to 1 Co (×2); C to 2 Co; O to 2 Co", 0.0], ["B to 3 Co; H to 1 Co; C to 1 Co (×2); C to 2 Co; O to 2 Co", 0.05], ["B to 3 Co; H to 1 Co; C to 1 Co (×3); O to 2 Co", 0.19]], "structure_Å": "B1 0.00 0.00 1.46; H2 -1.14 0.55 1.81; O3 0.83 -0.38 2.49; C4 2.00 -1.13 2.15; C5 3.15 -0.63 3.00; H6 3.35 0.43 2.78; H7 4.06 -1.21 2.82; H8 2.87 -0.71 4.07; C9 1.86 -2.58 1.99; H10 2.70 -3.15 2.41; C11 0.61 -3.33 1.97; C12 0.44 -4.48 2.94; H13 -0.37 -5.15 2.61; H14 0.17 -4.07 3.93; H15 1.37 -5.06 3.03; O16 -0.54 -2.68 1.64; Co(s) 1.19 0.69 -0.07; Co(s) -0.12 -1.48 -0.02; Co(s) -1.30 0.69 0.14; Co(s) 2.40 -1.45 0.19; Co(s) 1.24 -3.65 0.08; Co(s) -1.33 -3.61 0.07"}, "run_times": ["a search for a fragment's poses with the learned potential PET-MAD (80 atoms): 713 s on 16 vCPUs (Intel Xeon).", "relaxations with a learned potential, and not DFT (80 atoms): 27 s on one shared H100.", "rev-vdW-DF2 relaxation of a slab, 6 runs (64 to 80 atoms): 82 to 428 s each on 16 vCPUs (AMD EPYC, Intel Xeon).", "rev-vdW-DF2 single point on a slab, with a search for lower electronic states, 3 runs (64 to 80 atoms): 138 to 325 s each on 16 vCPUs (Intel Xeon).", "r²SCAN+rVV10 single point on a slab, with a search for lower electronic states, 2 runs (64 to 80 atoms): 241 to 460 s each on 16 vCPUs (AMD EPYC).", "optB88-vdW single point on a slab, with a search for lower electronic states, 2 runs (64 to 80 atoms): 277 to 438 s each on 16 vCPUs (Intel Xeon).", "RPBE single point on a slab, with a search for lower electronic states, 2 runs (64 to 80 atoms): 124 to 161 s each on 16 vCPUs (AMD EPYC).", "rev-vdW-DF2 force constants of an adsorbate by finite differences in the DFT code, 3 runs (80 atoms): 760 to 1,740 s each on 16 vCPUs (Intel Xeon)."]}